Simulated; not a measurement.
{"formula": "HfMoMn", "space_group": "Imma", "property": "orbital make-up of the electronic states", "method": {"name": "r²SCAN, with Löwdin's projections of the states", "program": "our DFT code", "known_error": "In our tests on 61 crystals, our DFT code and VASP agreed within 0.05 eV on a centre and 1 point on a share nine times in ten, but another choice of orbitals often changes a share by 10 to 60% of itself, and typically moves a centre by 0.1 eV, or by 0.3 for an early metal's d and 0.7 for a metal's p."}, "notes": ["Our DFT code projects the states on free atoms' orbitals, made orthogonal by Löwdin's method, and our own script averages over energy, so counts and shares are approximate.", "A shell's centre is the mean energy of the middle 80% of its filled states, over all its element's atoms, and its marks are the means around their 10% and 90% points. Its count includes its share of the bonds, so a formally empty shell has one too.", "Energies are from the Fermi level, and states are counted down to −12 eV, or −17 for Hf 5d and Mo 4d. A shell may have gaps between its marks, so its centre is a mean and needn't be a level. Weight in a distant band can pull a mark far out, and the centre too.", "Densities of states are of both spins, and are converged to about 5%, except beside narrow peaks and in dips. Those at the Fermi level are averaged over about 0.1 eV, so beside a steep edge they take in its tail.", "The rest of the states lies in shells that aren't named, such as most elements' outer s, or in no orbital, as between the atoms. Most metals' empty p shells aren't projected on, so their neighbours' counts and shares take in part of that weight.", "These states are calculated without spin–orbit coupling, which would split Hf 5d.", "The remaining notes are on the crystal's structure and ground state.", "r²SCAN can give a metal moments that are too large, or that the real one lacks, and can choose the wrong order."], "structure": {"cell": {"a": 5.11, "b": 5.253, "c": 7.373}, "sites": [["Hf", "4e", 0, 0.25, 0.6255], ["Mo", "4c", 0.25, 0.25, 0.25], ["Mn", "4a", 0, 0, 0]], "relaxed_in": "r²SCAN", "starting_structure": "a calculated one, made by putting other elements into a structure from the Materials Project or the Crystallography Open Database and relaxing it with the learned potential PET-OMat"}, "values": {"filled_shells": {"Hf 5d": {"electrons_per_atom": 3.0, "centre_eV": -1.93, "lower_mark_eV": -4.1, "upper_mark_eV": -0.5}, "Mo 4d": {"electrons_per_atom": 5.4, "centre_eV": -2.42, "lower_mark_eV": -4.3, "upper_mark_eV": -0.9}, "Mn 3d": {"electrons_per_atom": 5.7, "centre_eV": -2.23, "lower_mark_eV": -3.8, "upper_mark_eV": -0.7}}, "states_at_the_fermi_level_per_eV_per_atom": 0.61, "mean_states_per_eV_per_atom_in_ranges_from_the_fermi_level": {"−1.5 to 0 eV": 1.05, "−0.3 to 0 eV": 0.64, "0 to 0.3 eV": 0.72, "0 to 1.5 eV": 0.89}, "shares_at_the_fermi_level_percent": {"Hf 5d": 29, "Mn 3d": 29, "Mo 4d": 27, "the rest": 14}, "states_at_the_fermi_level_per_eV_per_atom_of_its_element": {"Hf 5d": 0.53, "Mo 4d": 0.5, "Mn 3d": 0.53}}, "ground_state": {"method": "r²SCAN", "program": "our DFT code", "energy_above_hull_meV_per_atom": 44, "magnetic_order": "antiferromagnetic"}, "notes_on_the_results": {"notes": ["Within 1.5 eV of the Fermi level the density of states, per eV and atom and averaged over about 0.1 eV, is highest (1.53) at −1.40 eV. Within 1.5 eV of the Fermi level it is lowest (0.61) at −0.05 eV."]}, "run_times": {"this_property": ["Our DFT code, r²SCAN single point with density of states (12 atoms, 245 k-points, 1,521-point k-mesh for the density of states, spin-polarised): 64 s on 16 vCPUs (AMD EPYC)."]}}